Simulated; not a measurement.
{"formula": "Fe2Ru4GaAl", "space_group": "P4/mmm", "property": "plasma frequency and Fermi velocity", "method": {"name": "r²SCAN", "program": "The DFT code and BoltzTraP2 26.3.1", "known_error": "In our tests on 28 metals, its plasma frequencies missed the measured ones by 13% in the median and were mostly too high, most of all in the magnets Fe and FeSn, at 1.7 and 2.6 times the measured."}, "notes": ["BoltzTraP2 interpolated the bands from 16005 irreducible k-points. The sums over the Fermi surface are at 300 K, without spin–orbit coupling, averaged over magnetic domains. The plasma frequency is Drude's, unscreened. All electrons are taken to have one mean free path λ, which isn't calculated. Correlations that make electrons heavier are left out.", "These are the figures of the magnetic order that is given, and can change much with that order.", "The remaining notes are on the crystal's structure and ground state.", "r²SCAN can give a metal moments that are too large, or that the real one lacks, and can choose the wrong order."], "caution": "The crystal's structure or ground state is in some doubt; see the notes after the results.", "values": {"plasma_frequency_eV": 3.76, "rms_fermi_velocity_1e5_m_per_s": 3.28, "resistivity_times_mean_free_path_1e-16_ohm_m2": 12.9, "lowest_plasma_frequency_eV": 3.52, "highest_plasma_frequency_eV": 3.87, "resistivity_times_mean_free_path_along_best_axis_1e-16_ohm_m2": 12.3, "resistivity_times_mean_free_path_along_worst_axis_1e-16_ohm_m2": 14.2}, "structure": {"cell": {"a": 4.204, "c": 5.948}, "sites": [["Fe", "1a", 0, 0, 0], ["Fe", "1d", 0.5, 0.5, 0.5], ["Ru", "4i", 0, 0.5, 0.249], ["Ga", "1b", 0, 0, 0.5], ["Al", "1c", 0.5, 0.5, 0]], "relaxed_in": "r²SCAN", "starting_structure": "a calculated one from the Open Quantum Materials Database"}, "ground_state": {"method": "r²SCAN", "program": "dft", "energy_above_hull_meV_per_atom": 0, "magnetic_order": "antiferromagnetic"}, "notes_on_the_results": {"notes": ["The plasma frequency is 3.87 eV in the ab plane and 3.52 along c, with a root mean square of 3.76. On their own k-mesh, these sums have 0.66 states per eV and atom at the Fermi level.", "The resistivity times λ is 12.3 × 10⁻¹⁶ Ω m² in the ab plane and 14.2 along c, with a harmonic mean of 12.9.", "The remaining notes are on the crystal's structure and ground state.", "In its magnetic order, a distortion strains the crystal by up to 0.2%, which is averaged out in the structure that is given."]}, "run_times": {"this_property": ["r²SCAN single point with band energies, 66 runs (16 atoms, 420 k-points, spin-polarised): from 30 s (bands at 104 k-points) to 71 s (bands at 421 k-points) on 16 vCPUs (AMD EPYC), summing to 62 min.", "BoltzTraP2, band interpolation and Boltzmann transport, 4 runs (16 atoms): from 5 s (18 bands, 104 irreducible k-points) to 23 s (20 bands, 2,006 irreducible k-points) on 4 vCPUs (AMD EPYC), summing to 43 s.", "BoltzTraP2, band interpolation and Boltzmann transport, 2 runs (16 atoms, 20 bands): 90 s (5,590 irreducible k-points) and 16 min (16,005 irreducible k-points) on 32 vCPUs (AMD EPYC).", "Together these used 26 vCPU-hours."]}}